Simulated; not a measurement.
{"formula": "Fe2NbGa", "space_group": "P4/mmm", "property": "relaxed structure and formation energy", "method": {"name": "r²SCAN", "program": "dft", "known_error": "On magnetic metals in our tests, it missed measured formation enthalpies by 0.08 eV per atom and volumes by 2% on average. Its competing phases and elements may have used any of our builds. Put on one zero, their energies agreed within 0.13 meV per atom in nine of ten, but about one magnetic run in fifty ended in another state."}, "notes": ["A learned potential took the relaxation's first steps, and DFT finished it. No distortion of lower symmetry was looked for, except any that an order of spins or orbitals brings, so the crystal may be unstable against one.", "The hull is built from a list of measured and predicted phases of these elements, in the same method. Most of those were relaxed by a learned potential and then loosely by DFT, which in a few left the potential's cell as it was.", "In our tests the cohesive energies of 22 transition metals missed by 0.4 eV per atom on average, and a compound carries its elements' errors in proportion.", "The states at the Fermi level are averaged over about 0.1 eV.", "r²SCAN puts the magnetic metals Cr, Fe and Co too low in energy beside many of their compounds, so one that has been made can seem unstable, most of all where that element is among its competing phases. In our tests, the formation energies of CoSb, Co₂P, Zr₂Co, HfCo₂, FeGe, FeSi and Cr₃Si lay about 0.1 to 0.2 eV per atom above measured ones, but those of Pt's alloys with Cr or Fe (CrPt₃, FePt, FePt₃ and Fe₃Pt) lay about as far below.", "r²SCAN can give a metal moments that are too large, or that the real one lacks, and can choose the wrong order."], "values": {"formation_energy_eV_per_atom": -0.101, "energy_above_hull_meV_per_atom": 131, "cohesive_energy_eV_per_atom": 4.75, "band_gap_eV": 0.0, "states_at_fermi_level_per_eV_per_atom": 0.35, "unenhanced_sommerfeld_coefficient_mJ_per_K2_per_mol_of_atoms": 0.83, "density_g_per_cm3": 8.35, "volume_Å3_per_atom": 13.64, "magnetic_order": "antiferromagnetic", "kind_of_order_is_decided_in_this_method": true, "net_moment_μB_per_formula_unit": 0.0, "dimensions_of_bonding": 3, "is_polar": false, "nearest_neighbours_Å": {"Fe–Ga": 2.61, "Fe–Nb": 2.61}, "neighbours": {"Fe": "4 Nb at 2.61 Å, 4 Ga at 2.61 Å and 4 Fe at 2.93 Å", "Nb": "8 Fe at 2.61 Å, 4 Ga at 2.93 Å and 2 Nb at 3.17 Å", "Ga": "8 Fe at 2.61 Å and 4 Nb at 2.93 Å"}, "shortest_distances_of_other_pairs_Å": {"Ga–Ga": 3.17}, "lowest_mixture_of_other_formulas": [{"formula": "Fe5Ga", "space_group": "C2/m", "share_of_atoms": 0.5, "formation_energy_eV_per_atom": -0.09, "structure_is_by_analogy": true}, {"formula": "Nb3Ga2", "space_group": "P4/mbm", "share_of_atoms": 0.417, "formation_energy_eV_per_atom": -0.449, "structure_is_from": "the Materials Project"}, {"formula": "Fe", "share_of_atoms": 0.083}], "energy_above_that_mixture_meV_per_atom": 131}, "structure": {"cell": {"a": 4.15, "c": 3.168}, "sites": [["Fe", "2e", 0, 0.5, 0.5], ["Nb", "1a", 0, 0, 0], ["Ga", "1c", 0.5, 0.5, 0]], "relaxed_in": "r²SCAN", "before_relaxation": {"source": "a calculated one from the Open Quantum Materials Database", "space_group": "P4/mmm", "cell": {"a": 4.09, "c": 3.11}, "sites": [["Fe", "2e", 0, 0.5, 0.5], ["Nb", "1a", 0, 0, 0], ["Ga", "1c", 0.5, 0.5, 0]]}}, "notes_on_the_results": {"notes": ["The formation energy is relative to ferromagnetic bcc Fe, bcc Nb and α-Ga.", "Another structure of this formula, one from the Materials Project in space group Fm-3m, lies 40 meV per atom below the crystal. That structure has a formation energy of −0.141 eV per atom and 13.5 Å³ per atom, and is listed with 4 atoms in its primitive cell. On its own mesh of k-points, that structure's gap is zero in r²SCAN."]}, "run_times": {"relaxation_and_ground_state": ["The learned potential PET-OMat, first guess at the structure, which DFT may not use (4 atoms): 14 s on 4 vCPUs (Intel Xeon).", "r²SCAN single point, 2 runs (4 atoms, spin-polarised): 14 s (160 k-points) and 14 s (768 k-points, light settings) on 4 vCPUs (Intel Xeon).", "r²SCAN relaxation, 2 runs (4 atoms, spin-polarised): 29 s (600 k-points, 6 steps) and 47 s (700 k-points, 16 steps) on 4 vCPUs (Intel Xeon).", "r²SCAN relaxation, 10 runs (spin-polarised): from 6 s (8 atoms, 384 k-points, 2 steps) to 24 s (8 atoms, 768 k-points, 8 steps) on 16 vCPUs, summing to 2.5 min.", "r²SCAN single point, 19 runs: from 8 s (4 atoms, 768 k-points, light settings) to 45 s (16 atoms, 192 k-points, spin-polarised, light settings) on 4 vCPUs (Intel Xeon), summing to 7.3 min.", "r²SCAN single point with band energies (8 atoms, 810 k-points, bands at 193 k-points, spin-polarised): 12 s on 16 vCPUs (AMD EPYC).", "Together these used 81 vCPU-minutes."]}}